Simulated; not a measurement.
{"formula": "Ba2SrCa", "space_group": "Pmmm", "property": "Bader charges", "method": {"name": "r²SCAN, with Bader's analysis of the density", "program": "our DFT code", "known_error": "In our tests on over 100 crystals, our DFT code's and VASP's mean charges of an element differed by 0.01 e in the median, and by about 0.3 e at most, in perchlorates, where our DFT code's match a calculation with all the electrons."}, "notes": ["Sites are numbered by element in the order of the structure's list, and are given only where an element's atoms differ by 0.05 e or more.", "A Bader charge is not an oxidation state: in a salt it's usually smaller, and in an alloy it also counts how the atoms share the space.", "Our own script averages the atoms' charges, and gives any maximum of the density on a bond between two like atoms of a non-metal or metalloid to those atoms."], "caution": "Some of these results are doubtful; see the notes after them.", "structure": {"cell": {"a": 5.056, "b": 6.896, "c": 6.628}, "sites": [["Ba", "1a", 0, 0, 0], ["Ba", "1d", 0.5, 0, 0.5], ["Sr", "1f", 0.5, 0.5, 0], ["Ca", "1g", 0, 0.5, 0.5]], "relaxed_in": "r²SCAN", "starting_structure": "a calculated one from the Alexandria database"}, "values": {"mean_charges_e": null}, "ground_state": {"method": "r²SCAN", "program": "our DFT code", "energy_above_hull_meV_per_atom": 30, "magnetic_order": "ferromagnetic"}, "notes_on_the_results": {"notes": ["A run for this analysis departs from the ground state's: a moment differs by 0.20 μB. So one of the two isn't converged, or they are in different states. For that reason its figures, which follow, don't count as the crystal's values.", "Bader charges, in e, as each element's mean: Ba +0.30, Sr +0.42 and Ca −1.01.", "Where an element's atoms differ, their charges by site are: Ba1 +0.13 and Ba2 +0.46.", "The atoms' regions have mean volumes, in Å³, of: Ba 53.7, Sr 47.6 and Ca 76.1.", "The remaining notes are on the crystal's structure and ground state.", "DFT often gives a metal weak moments that the real one lacks, so this one's may not be real."]}, "run_times": {"this_property": ["Our DFT code, r²SCAN single point with Bader charges, 2 runs (4 atoms, 882 k-points, spin-polarised): 41 to 69 s each on 16 vCPUs (Intel Xeon)."]}}